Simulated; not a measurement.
{"formula": "HfNbGaC", "space_group": "P-3m1", "property": "relaxed structure and formation energy", "method": {"name": "r²SCAN", "program": "dft", "known_error": "On alloys and other crystals with few anions or none in our tests, it missed measured formation enthalpies by 0.05 eV per atom and volumes by 1.5% on average. Its competing phases and elements may have used one too. Put on one zero, their energies agreed within 0.13 meV per atom in nine of ten, but about one magnetic run in fifty ended in another state."}, "notes": ["A learned potential took the relaxation's first steps, and DFT finished it. No distortion of lower symmetry was looked for, except any that an order of spins or orbitals brings, so the crystal may be unstable against one.", "The values with spin–orbit coupling rest on a further run, with no atom moved. All the others leave it out.", "The hull is built from a list of measured and predicted phases of these elements, in the same method. Most of those were relaxed by a learned potential and then loosely by DFT, which in a few left the potential's cell as it was.", "In our tests the cohesive energies of 22 transition metals missed by 0.4 eV per atom on average, and a compound carries its elements' errors in proportion.", "The states at the Fermi level are averaged over about 0.1 eV.", "A label such as C1 counts that element's sites, in the structure's order.", "Our list of phases has no other structure of this formula, so none was compared."], "values": {"formation_energy_eV_per_atom": -0.72, "energy_above_hull_meV_per_atom": 35, "cohesive_energy_eV_per_atom": 6.53, "band_gap_eV": 0.0, "states_at_fermi_level_per_eV_per_atom": 0.28, "unenhanced_sommerfeld_coefficient_mJ_per_K2_per_mol_of_atoms": 0.66, "density_g_per_cm3": 9.58, "volume_Å3_per_atom": 15.31, "magnetic_order": "none", "formation_energy_with_spin_orbit_eV_per_atom": -0.722, "band_gap_with_spin_orbit_eV": 0.0, "states_at_fermi_level_with_spin_orbit_per_eV_per_atom": 0.28, "dimensions_of_bonding": 3, "is_polar": false, "nearest_neighbours_Å": {"Nb–C": 2.2, "Hf–C": 2.25, "Nb–Ga": 2.85}, "neighbours": {"Hf": "3 C at 2.25 Å, 3 Ga at 2.91 Å and 9 Hf (3 at 3.14 and 6 at 3.21 Å)", "Nb": "3 C at 2.20 Å, 3 Ga at 2.85 Å and 9 Nb (3 at 3.01 and 6 at 3.21 Å)", "Ga": "3 Nb at 2.85 Å, 3 Hf at 2.91 Å and 6 Ga at 3.21 Å [anticuboctahedron]", "C1": "6 Hf at 2.25 Å [CHf₆ octahedron]", "C2": "6 Nb at 2.20 Å [CNb₆ octahedron, angles 86 to 94°]"}, "lowest_mixture_of_other_formulas": [{"formula": "Nb10Ga6C", "space_group": "P-31m", "share_of_atoms": 0.358, "formation_energy_eV_per_atom": -0.494, "structure_is_by_analogy": true}, {"formula": "HfC", "space_group": "Fm-3m", "share_of_atoms": 0.332, "formation_energy_eV_per_atom": -1.086, "structure_is_from": "the Materials Project"}, {"formula": "Hf4GaC3", "space_group": "P6_3/mmc", "share_of_atoms": 0.168, "formation_energy_eV_per_atom": -0.989, "structure_is_from": "OQMD"}, {"formula": "Nb5Ga13", "space_group": "Cmmm", "share_of_atoms": 0.142, "formation_energy_eV_per_atom": -0.363, "structure_is_from": "the Materials Project"}], "energy_above_that_mixture_meV_per_atom": 35}, "structure": {"cell": {"a": 3.209, "c": 13.731}, "sites": [["Hf", "2d", "1/3", "2/3", 0.0924], ["Nb", "2d", "1/3", "2/3", 0.4136], ["Ga", "2d", "1/3", "2/3", 0.7442], ["C", "1a", 0, 0, 0], ["C", "1b", 0, 0, 0.5]], "relaxed_in": "r²SCAN", "before_relaxation": {"source": "a calculated one, made by putting other elements into a structure from the Materials Project or the Crystallography Open Database and relaxing it with the learned potential PET-OMat", "space_group": "P-3m1", "cell": {"a": 3.235, "c": 13.738}, "sites": [["Hf", "2d", "1/3", "2/3", 0.0918], ["Nb", "2d", "1/3", "2/3", 0.4136], ["Ga", "2d", "1/3", "2/3", 0.7434], ["C", "1a", 0, 0, 0], ["C", "1b", 0, 0, 0.5]]}}, "notes_on_the_results": {"notes": ["Through its 3 C, Hf shares edges with 3 Hf, and corners with 9 Hf (Hf–C–Hf 91 to 180°). Through its 3 C, Nb shares edges with 3 Nb, and corners with 9 Nb (Nb–C–Nb 94 to 180°). That count leaves out Ga.", "The formation energy is relative to hcp Hf, bcc Nb, α-Ga and graphite.", "No lower state came from starting with parallel or opposed spins.", "Its electrons could fill whole bands, but these overlap the next by at least 1.30 eV."]}, "run_times": {"relaxation_and_ground_state": ["The learned potential PET-MAD, first guess at the structure, which DFT may not use (8 atoms): 9 s on 4 vCPUs (Intel Xeon).", "r²SCAN single point, 8 runs: from 9 s (8 atoms, 288 k-points, light settings) to 20 s (8 atoms, 288 k-points, spin-polarised, light settings) on 4 vCPUs (AMD EPYC), summing to 2.0 min.", "r²SCAN single point, 2 runs (16 atoms, 144 k-points, spin-polarised, light settings): 12 s each on 16 vCPUs (AMD EPYC).", "r²SCAN relaxation (8 atoms, 432 k-points, 5 steps): 8 s on 16 vCPUs (AMD EPYC).", "r²SCAN single point with band energies (8 atoms, 432 k-points, bands at 221 k-points): 10 s on 16 vCPUs (AMD EPYC).", "r²SCAN single point with density of states (8 atoms, 225 k-points, 1,800-point k-mesh for the density of states): 13 s on 4 vCPUs (AMD EPYC).", "r²SCAN+SOC single point with density of states (8 atoms, 225 k-points, 1,800-point k-mesh for the density of states): 19 s on 16 vCPUs (AMD EPYC).", "Together these used 26 vCPU-minutes."]}}